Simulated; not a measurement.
{"formula": "MnNi2ZnN", "space_group": "P4/mmm", "property": "altermagnetism and spin splitting", "method": {"name": "r²SCAN", "program": "dft", "known_error": "Its classing of a given order agreed with a second analysis for all 137 antiferromagnets in our tests, so it is as sure as the calculated order and structure."}, "notes": ["The remaining notes are on the crystal's structure and ground state.", "r²SCAN can give a metal moments that are too large, or that the real one lacks, and can choose the wrong order."], "values": {"is_altermagnet": false, "largest_spin_moment_within_a_sphere_μB": 2.9}, "structure": {"cell": {"a": 3.798, "c": 3.797}, "sites": [["Mn", "1a", 0, 0, 0], ["Ni", "2e", 0, 0.5, 0.5], ["Zn", "1c", 0.5, 0.5, 0], ["N", "1b", 0, 0, 0.5]], "relaxed_in": "r²SCAN", "starting_structure": "a calculated one from the Alexandria database"}, "ground_state": {"method": "r²SCAN", "program": "dft", "energy_above_hull_meV_per_atom": 82, "magnetic_order": "antiferromagnetic"}, "notes_on_the_results": {"notes": ["In the calculated order, spins are opposed in 1/3 of the Mn–Mn pairs at 3.80 Å and in 2/3 at 5.37 Å. The real crystal's pattern can be another.", "It isn't an altermagnet, since a translation takes one spin's atoms to the other's, which makes the two spins' bands the same at every k-point. None of the orders that were searched is one."]}}